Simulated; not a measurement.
{"material": "amorphous SiO₂/largely crystalline HfO₂ with an oxide layer of 75% Ca and 25% In", "family": "dipole layers between amorphous silica and largely crystalline hafnia", "design": {"dopant": "In", "codopant": "Ca", "share": 75}, "added_cations_1e14_per_cm2": {"Ca": 5.44, "In": 1.81}, "method": "Learned potentials made this structure. NEP89 quenched the two films, and PET-MAD relaxed them, and then, with every mass set to 25 u, melted the middle of the stack at 5000 K, held it at 3200 K for 4.5 ps, cooled it to 1400 K in 9 ps and then to 100 K, and relaxed it. r²SCAN at 500 eV (PAW, Γ point, dipole correction) then relaxed it for up to 12 steps, towards 0.12 eV/Å. Atoms tagged 0 stayed where the potentials put them, and those tagged 2 moved as one body. The undoped stacks' and crystalline oxides' values were calculated beforehand in the DFT code, with the same PAW files. A threshold shift is the vacuum step of a blank, which is the same stack with a layer of HfO₂, less this stack's.", "check_against_measurements": "This method missed its check: for six elements, differences between mean shifts were 0.32 V off, where 0.25 was allowed and predicting no change gives 0.44. That supports a large change's direction, and not its size. The other quantities are unchecked. No measured shift was compared for Ca. No measured shift was compared for In.", "limits": "There is no silicon channel, gate metal or fixed charge, and the layer was put at the interface by hand. The potentials have no explicit long-range electrostatics. PET-MAD's energies favour large dipoles more than r²SCAN's do, so it probably exaggerates differences between layers. The slab's free faces can set its gap. The melt's height is fixed by an assumed volume for each oxide, which the added thickness mostly repeats.", "note": "This is one small glass. Its step scatters from glass to glass by 0.6 to 1.2 V, depending on the layer, so only the mean of many is a prediction. A state's shares are as the DFT code divides it among the atoms, and another division would give other shares.", "zero_of_the_shifts": "The blank only adds HfO₂ to HfO₂, which should shift nothing, yet its vacuum step lies 0.26 ± 0.05 V from that of the stack with no layer, for an unknown cause. So the zero of these shifts is unsure by about that much, and those from the blank were mostly more negative than the measured ones.", "threshold_shift_of_all_cells_V": {"mean": -0.703, "standard_error": 0.071, "cells": 127, "mean_from_the_stack_with_no_layer": -0.442}, "r2SCAN": {"vacuum_step_hafnia_less_silica_eV": -0.903, "slab_gap_eV": 3.789, "highest_filled_state_shares": {"O": 0.95, "Si": 0.0, "Hf": 0.03, "Ca": 0.01, "In": 0.01}, "lowest_empty_state_shares": {"O": 0.54, "Si": 0.04, "Hf": 0.05, "Ca": 0.08, "In": 0.29}, "threshold_shift_V": -0.993, "largest_force_left_eV_per_angstrom": 0.102, "dopants": {"Ca": {"effective_coordination_number": 4.6, "oxygen_bond_angstrom": 2.344, "share_of_its_oxygens_on_Si": 0.55, "share_of_its_oxygens_on_Hf": 0.5}, "In": {"effective_coordination_number": 4.69, "oxygen_bond_angstrom": 2.14, "share_of_its_oxygens_on_Si": 0.33, "share_of_its_oxygens_on_Hf": 0.67}}, "Si_O_Si_bridges": 43, "oxygens_on_one_Si": 10, "O_O_bonds": 0}, "structure_from_the_learned_potentials": {"cell_angstrom": [10.5, 10.5, 29.0], "elements": "O O O O Si Si O Si Si Si Si O O Si O O O O Si O O O Si O O O Si Si O Si Si Si Si O O O O Si O O O Si O Si O O O O Si O O O O O O Si Si O Si O O O O O Si O O O O Si O O Hf O O O O O O O O O O O O O O Hf O Hf O Hf O O Hf O O O O O Hf Hf O Hf O O O O O Hf O Hf Hf Hf O Hf O Hf O Hf O O O O O O Hf Hf Hf O Hf O O O Hf Hf Hf O O O O Hf Hf O Ca In Ca In O O O Ca O O Ca O Ca O O Ca O", "tags": "11100110101111110100100100100100010101110111101110000011010011101010010111211112112221122211221212112121222222211222121212121112221211212112111211111111111111111", "positions_angstrom": [[3.03, 4.665, 12.768], [2.089, 7.159, 12.94], [1.458, 2.399, 13.141], [1.158, 9.436, 7.474], [10.282, 9.322, 8.28], [8.155, 2.49, 11.493], [5.919, 0.245, 12.333], [3.871, 9.848, 6.788], [2.62, 3.137, 12.228], [7.702, 5.45, 6.74], [4.329, 0.032, 9.579], [7.408, 6.99, 13.521], [1.048, 6.028, 10.899], [0.606, 6.672, 12.318], [6.082, 4.766, 13.651], [1.904, 3.411, 10.813], [6.388, 6.367, 6.541], [3.753, 10.402, 13.795], [8.786, 3.986, 9.133], [4.925, 8.612, 6.618], [10.312, 4.34, 9.408], [4.45, 1.598, 9.11], [5.206, 7.167, 7.302], [7.886, 2.812, 16.211], [5.641, 7.363, 8.866], [8.546, 9.056, 5.7], [6.101, 6.253, 13.024], [4.771, 2.083, 7.597], [7.656, 3.997, 6.006], [1.224, 4.673, 10.046], [1.164, 9.407, 5.862], [3.706, 4.853, 8.197], [9.131, 0.048, 6.104], [4.882, 4.91, 9.337], [3.899, 6.18, 7.261], [8.03, 3.819, 10.551], [9.299, 10.493, 7.733], [9.069, 3.894, 16.61], [8.172, 9.518, 11.419], [3.779, 6.63, 10.888], [9.624, 7.906, 7.82], [9.823, 9.391, 11.4], [4.566, 6.847, 13.366], [0.031, 1.542, 12.892], [5.864, 9.961, 9.84], [0.422, 7.996, 5.454], [3.629, 10.413, 11.04], [6.221, 6.209, 11.351], [5.208, 6.32, 10.095], [3.931, 3.467, 7.365], [6.352, 2.299, 7.464], [4.395, 0.877, 6.554], [0.125, 0.099, 5.397], [2.744, 9.601, 5.604], [0.745, 0.723, 17.953], [4.266, 0.547, 12.426], [9.46, 7.758, 6.184], [10.181, 7.977, 12.11], [7.792, 2.586, 6.811], [8.871, 6.288, 5.964], [7.52, 2.632, 12.926], [9.779, 2.4, 11.725], [0.016, 5.551, 13.247], [8.246, 1.367, 5.821], [6.885, 10.444, 11.014], [8.867, 2.793, 8.022], [3.904, 2.159, 12.288], [2.251, 5.004, 8.895], [7.91, 5.144, 8.346], [3.356, 6.266, 12.412], [3.472, 9.816, 8.376], [10.391, 9.407, 9.882], [1.9, 2.481, 18.076], [3.35, 7.894, 17.862], [1.464, 9.523, 23.6], [6.032, 7.903, 17.92], [0.757, 7.913, 17.852], [8.362, 4.4, 18.036], [7.888, 9.692, 16.072], [6.706, 6.024, 23.603], [3.196, 9.551, 19.889], [2.87, 4.319, 18.078], [1.778, 7.772, 21.784], [9.522, 9.528, 23.551], [9.518, 6.032, 23.558], [8.6, 0.857, 18.045], [9.353, 4.954, 15.472], [5.559, 0.775, 23.172], [4.309, 4.282, 21.59], [8.151, 6.028, 22.081], [8.526, 7.628, 17.882], [4.628, 7.854, 19.474], [4.309, 0.775, 21.585], [7.034, 4.277, 21.787], [7.049, 6.121, 18.214], [7.033, 0.776, 21.787], [3.161, 6.125, 19.887], [4.265, 6.035, 23.548], [8.448, 6.034, 19.967], [2.159, 6.112, 16.016], [5.563, 4.276, 23.175], [4.614, 0.77, 19.49], [7.033, 7.776, 21.79], [4.406, 4.243, 19.454], [1.782, 0.775, 21.783], [9.561, 0.776, 21.597], [9.52, 2.526, 23.552], [6.708, 9.526, 23.603], [1.779, 4.279, 21.778], [2.897, 9.524, 22.067], [4.266, 9.527, 23.54], [9.913, 0.748, 19.549], [1.972, 9.55, 18.18], [0.316, 0.774, 23.178], [9.56, 4.279, 21.598], [5.558, 7.776, 23.176], [3.323, 0.858, 17.902], [0.317, 4.275, 23.179], [6.759, 5.843, 16.248], [0.314, 7.773, 23.182], [0.478, 9.496, 19.732], [1.463, 6.021, 23.601], [8.398, 2.56, 19.95], [1.463, 2.528, 23.594], [5.622, 5.985, 19.607], [3.161, 2.501, 19.893], [7.098, 2.432, 18.347], [2.899, 6.026, 22.07], [8.149, 9.526, 22.079], [4.266, 2.527, 23.539], [9.794, 4.232, 19.551], [6.707, 2.526, 23.599], [5.739, 9.577, 19.718], [5.744, 4.014, 17.83], [8.151, 2.526, 22.078], [9.848, 7.739, 19.414], [2.898, 2.528, 22.065], [5.688, 2.513, 19.805], [0.479, 2.592, 19.681], [9.561, 7.773, 21.597], [0.432, 5.835, 19.211], [2.078, 6.272, 17.989], [7.265, 9.569, 18.092], [4.308, 7.775, 21.587], [9.974, 0.352, 16.157], [3.423, 1.011, 15.609], [7.153, 1.128, 14.594], [5.858, 4.049, 15.631], [7.566, 1.324, 10.543], [9.767, 1.459, 14.285], [6.054, 0.776, 17.895], [3.015, 7.998, 15.13], [8.457, 9.462, 19.835], [0.126, 0.031, 12.246], [8.186, 7.453, 15.518], [2.137, 9.798, 16.087], [1.172, 4.384, 15.04], [5.204, 2.124, 15.28], [10.491, 3.466, 17.287], [8.453, 4.729, 13.407], [2.119, 2.521, 16.051]]}, "structure_after_r2SCAN": {"cell_angstrom": [10.5, 10.5, 29.0], "elements": "O O O O Si Si O Si Si Si Si O O Si O O O O Si O O O Si O O O Si Si O Si Si Si Si O O O O Si O O O Si O Si O O O O Si O O O O O O Si Si O Si O O O O O Si O O O O Si O O Hf O O O O O O O O O O O O O O Hf O Hf O Hf O O Hf O O O O O Hf Hf O Hf O O O O O Hf O Hf Hf Hf O Hf O Hf O Hf O O O O O O Hf Hf Hf O Hf O O O Hf Hf Hf O O O O Hf Hf O Ca In Ca In O O O Ca O O Ca O Ca O O Ca O", "tags": "11100110101111110100100100100100010101110111101110000011010011101010010111211112112221122211221212112121222222211222121212121112221211212112111211111111111111111", "positions_angstrom": [[2.97, 4.74, 12.801], [2.005, 7.217, 12.87], [1.421, 2.404, 13.12], [1.158, 9.436, 7.474], [10.282, 9.322, 8.28], [8.111, 2.545, 11.486], [5.856, 0.318, 12.349], [3.871, 9.848, 6.788], [2.566, 3.209, 12.249], [7.702, 5.45, 6.74], [4.304, 0.043, 9.588], [7.323, 7.194, 13.455], [0.994, 6.148, 10.776], [0.546, 6.714, 12.221], [6.021, 4.932, 13.583], [1.841, 3.505, 10.852], [6.388, 6.367, 6.541], [3.675, 10.531, 13.805], [8.786, 3.986, 9.133], [4.925, 8.612, 6.618], [10.308, 4.347, 9.373], [4.45, 1.598, 9.11], [5.206, 7.167, 7.302], [7.745, 3.192, 16.09], [5.641, 7.363, 8.866], [8.546, 9.056, 5.7], [6.032, 6.426, 12.978], [4.771, 2.083, 7.597], [7.656, 3.997, 6.006], [1.194, 4.736, 10.024], [1.164, 9.407, 5.862], [3.706, 4.853, 8.197], [9.131, 0.048, 6.104], [4.878, 4.919, 9.34], [3.899, 6.18, 7.261], [8.034, 3.877, 10.551], [9.299, 10.493, 7.733], [8.933, 4.263, 16.508], [8.147, 9.622, 11.42], [3.733, 6.634, 10.861], [9.624, 7.906, 7.82], [9.786, 9.437, 11.397], [4.492, 6.992, 13.316], [-0.012, 1.574, 12.871], [5.827, 9.963, 9.874], [0.422, 7.996, 5.454], [3.583, 10.466, 11.044], [6.196, 6.309, 11.323], [5.174, 6.342, 10.085], [3.931, 3.467, 7.365], [6.352, 2.299, 7.464], [4.395, 0.877, 6.554], [0.125, 0.099, 5.397], [2.744, 9.601, 5.604], [0.612, 1.101, 17.862], [4.21, 0.632, 12.418], [9.46, 7.758, 6.184], [10.087, 8.004, 12.096], [7.792, 2.586, 6.811], [8.871, 6.288, 5.964], [7.493, 2.763, 12.911], [9.731, 2.348, 11.654], [-0.024, 5.517, 13.07], [8.246, 1.367, 5.821], [6.83, 10.507, 11.035], [8.867, 2.793, 8.022], [3.861, 2.241, 12.261], [2.251, 5.004, 8.895], [7.91, 5.144, 8.346], [3.3, 6.334, 12.397], [3.472, 9.816, 8.376], [10.371, 9.431, 9.885], [1.77, 2.841, 17.97], [3.193, 8.267, 17.724], [1.324, 9.89, 23.48], [5.876, 8.248, 17.819], [0.586, 8.288, 17.738], [8.225, 4.76, 17.928], [7.738, 9.969, 15.976], [6.566, 6.392, 23.483], [3.056, 9.911, 19.777], [2.724, 4.693, 17.973], [1.638, 8.14, 21.663], [9.381, 9.895, 23.43], [9.378, 6.399, 23.437], [8.466, 1.196, 17.906], [9.225, 5.335, 15.378], [5.418, 1.142, 23.051], [4.168, 4.65, 21.47], [8.01, 6.396, 21.961], [8.377, 7.975, 17.773], [4.471, 8.208, 19.353], [4.168, 1.142, 21.465], [6.894, 4.644, 21.667], [6.9, 6.481, 18.11], [6.893, 1.144, 21.667], [3.013, 6.513, 19.758], [4.124, 6.402, 23.428], [8.298, 6.399, 19.85], [1.973, 6.482, 15.912], [5.422, 4.644, 23.054], [4.483, 1.122, 19.372], [6.892, 8.144, 21.669], [4.264, 4.601, 19.334], [1.641, 1.142, 21.663], [9.42, 1.144, 21.477], [9.38, 2.894, 23.432], [6.567, 9.894, 23.483], [1.639, 4.646, 21.657], [2.756, 9.892, 21.947], [4.125, 9.895, 23.42], [9.766, 1.131, 19.426], [1.817, 9.911, 18.094], [0.176, 1.142, 23.058], [9.42, 4.646, 21.478], [5.418, 8.143, 23.055], [3.187, 1.181, 17.775], [0.176, 4.643, 23.058], [6.604, 6.166, 16.158], [0.174, 8.141, 23.061], [0.332, 9.867, 19.622], [1.322, 6.389, 23.481], [8.274, 2.917, 19.822], [1.323, 2.896, 23.474], [5.469, 6.329, 19.495], [3.028, 2.846, 19.757], [6.964, 2.773, 18.238], [2.759, 6.394, 21.95], [8.008, 9.894, 21.959], [4.126, 2.895, 23.419], [9.661, 4.6, 19.441], [6.567, 2.894, 23.478], [5.597, 9.928, 19.603], [5.594, 4.341, 17.726], [8.01, 2.894, 21.957], [9.694, 8.101, 19.308], [2.757, 2.895, 21.945], [5.562, 2.858, 19.699], [0.348, 2.972, 19.572], [9.421, 8.141, 21.477], [0.286, 6.21, 19.11], [1.919, 6.644, 17.878], [7.119, 9.907, 17.987], [4.168, 8.142, 21.467], [9.931, 0.452, 16.073], [3.269, 1.316, 15.514], [7.029, 1.363, 14.634], [5.713, 4.333, 15.561], [7.446, 1.409, 10.549], [9.683, 1.552, 14.238], [5.918, 1.122, 17.777], [2.859, 8.36, 15.029], [8.312, 9.822, 19.718], [0.109, 0.034, 12.281], [8.09, 7.722, 15.42], [1.875, 10.146, 15.975], [1.06, 4.694, 14.99], [5.052, 2.4, 15.193], [10.367, 3.854, 17.181], [8.356, 4.885, 13.319], [2.023, 2.878, 15.951]]}, "run_times": ["melt and quench of 2 cells with the learned potential PET-MAD, 64 runs (161 atoms): 2,178 to 7,550 s each on 4 vCPUs (AMD EPYC, Intel Xeon).", "r²SCAN relaxation, 127 runs (161 atoms): 115 to 838 s each on 16 vCPUs (AMD EPYC, Intel Xeon).", "HSE06 single point, 4 runs (161 atoms): 594 to 730 s each on 16 vCPUs (AMD EPYC)."]}